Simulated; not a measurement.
{"formula": "HfTaFeCo", "space_group": "F-43m", "property": "orbital make-up of the electronic states", "method": {"name": "r²SCAN, with Löwdin's projections of the states", "program": "our DFT code", "known_error": "In our tests on 61 crystals, our DFT code and VASP agreed within 0.05 eV on a centre and 1 point on a share nine times in ten, but another choice of orbitals often changes a share by 10 to 60% of itself, and typically moves a centre by 0.1 eV, or by 0.3 for an early metal's d and 0.7 for a metal's p."}, "notes": ["Our DFT code projects the states on free atoms' orbitals, made orthogonal by Löwdin's method, and our own script averages over energy, so counts and shares are approximate.", "A shell's centre is the mean energy of the middle 80% of its filled states, over all its element's atoms, and its marks are the means around their 10% and 90% points. Its count includes its share of the bonds, so a formally empty shell has one too.", "Energies are from the Fermi level, and states are counted down to −12 eV, or −17 for Hf 5d and Ta 5d. A shell may have gaps between its marks, so its centre is a mean and needn't be a level. Weight in a distant band can pull a mark far out, and the centre too.", "Densities of states are of both spins, and are converged to about 5%, except beside narrow peaks and in dips. Those at the Fermi level are averaged over about 0.1 eV, so beside a steep edge they take in its tail.", "The rest of the states lies in shells that aren't named, such as most elements' outer s, or in no orbital, as between the atoms. Most metals' empty p shells aren't projected on, so their neighbours' counts and shares take in part of that weight.", "These states are calculated without spin–orbit coupling, which would split Hf 5d and Ta 5d.", "The remaining notes are on the crystal's structure and ground state.", "r²SCAN puts the magnetic metals Cr, Fe and Co too low in energy beside many of their compounds, so one that has been made can seem unstable, most of all where that element is among its competing phases.", "r²SCAN can give a metal moments that are too large, or that the real one lacks, and can choose the wrong order."], "values": {"filled_shells": {"Hf 5d": {"electrons_per_atom": 3.2, "centre_eV": -2.74, "lower_mark_eV": -4.8, "upper_mark_eV": -0.8}, "Ta 5d": {"electrons_per_atom": 4.0, "centre_eV": -2.67, "lower_mark_eV": -4.5, "upper_mark_eV": -0.7}, "Fe 3d": {"electrons_per_atom": 6.9, "centre_eV": -1.96, "lower_mark_eV": -3.6, "upper_mark_eV": -0.8}, "Co 3d": {"electrons_per_atom": 7.7, "centre_eV": -2.65, "lower_mark_eV": -4.1, "upper_mark_eV": -1.3}}, "states_at_the_fermi_level_per_eV_per_atom": 0.54, "mean_states_per_eV_per_atom_in_ranges_from_the_fermi_level": {"−1.5 to 0 eV": 0.93, "−0.3 to 0 eV": 0.49, "0 to 0.3 eV": 0.59, "0 to 1.5 eV": 0.82}, "shares_at_the_fermi_level_percent": {"Ta 5d": 30, "Hf 5d": 22, "Fe 3d": 20, "Co 3d": 9, "the rest": 19}, "states_at_the_fermi_level_per_eV_per_atom_of_its_element": {"Hf 5d": 0.48, "Ta 5d": 0.65, "Fe 3d": 0.43, "Co 3d": 0.2}}, "structure": {"cell": {"a": 6.217}, "sites": [["Hf", "4a", 0, 0, 0], ["Ta", "4b", 0.5, 0.5, 0.5], ["Fe", "4c", 0.25, 0.25, 0.25], ["Co", "4d", 0.75, 0.75, 0.75]], "relaxed_in": "r²SCAN", "starting_structure": "a calculated one from the Alexandria database"}, "ground_state": {"method": "r²SCAN", "program": "our DFT code", "energy_above_hull_meV_per_atom": 86, "magnetic_order": "ferromagnetic"}, "notes_on_the_results": {"notes": ["Within 1.5 eV of the Fermi level the density of states, per eV and atom and averaged over about 0.1 eV, is highest (1.61) at +1.45 eV. Within 1.5 eV of the Fermi level it is lowest (0.45) at −0.25 eV."]}, "run_times": {"this_property": ["Our DFT code, r²SCAN single point with density of states (4 atoms, 10×10×10 k-mesh, 18×18×18 k-mesh for the density of states, spin-polarised): 96 s on 4 vCPUs (Intel Xeon)."]}}